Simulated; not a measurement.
{"formula": "K4RuO4", "space_group": "I4/m", "property": "band gap", "method": {"name": "HSE06, without phonons or spin–orbit coupling", "program": "dft", "known_error": "In our one test on a magnet of a 4d or 5d metal HSE06's gap was about 2 eV wider than the measured one, and in 44 magnetic insulators of 3d metals it missed by 0.7 eV on average."}, "notes": ["Whether the gap is direct is judged in the zone of the magnetic cell, which is twice as large as the crystal's primitive cell and folds its bands.", "The remaining notes are on the crystal's structure and ground state.", "r²SCAN can choose the wrong magnetic order, or give one to a crystal that really has none."], "caution": "The crystal's structure or ground state is in some doubt; see the notes after the results.", "structure": {"cell": {"a": 7.771, "c": 5.388}, "sites": [["K", "8h", 0.2052, 0.4074, 0], ["Ru", "2a", 0, 0, 0], ["O", "8h", 0.0742, 0.7676, 0]], "relaxed_in": "r²SCAN", "starting_structure": "a calculated one, made by putting other elements into a structure from the Materials Project or the Crystallography Open Database and relaxing it with the learned potential PET-OMat"}, "values": {"band_gap_eV": 2.21, "gap_type": "direct", "least_direct_gap_eV": 2.21}, "ground_state": {"method": "r²SCAN", "program": "dft", "energy_above_hull_meV_per_atom": 0, "band_gap_eV": 0.84, "magnetic_order": "antiferromagnetic"}, "notes_on_the_results": {"notes": ["The remaining notes are on the crystal's structure and ground state.", "The ground state leaves out spin–orbit coupling, which is strong on Ru, and can change or remove the moments, and with them the order and any gap."]}, "run_times": {"this_property": ["HSE06 single point with band energies (18 atoms, 32 k-points, bands at 7 k-points, spin-polarised): 91 s on 16 vCPUs (Intel Xeon)."]}}